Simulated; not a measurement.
{"material": "amorphous W₄₅B₃₂Ta₂₃", "nominal_atomic_percent": {"B": 32.0, "Ta": 23.0, "W": 45.0}, "how_its_cells_were_made": "The learned potential PET-MAD-S 1.6 cooled 6 melts of about 100 atoms (starting temperature 4500 K) at 120 K/ps, with its pressure corrected to DFT's, to 45% of their starting temperature, and then to 300 K in a few ps. VASP, in r²SCAN at one k-point, without spin, then relaxed each glass's atoms and volume at 0 K. So fast a quench leaves more disorder than a real glass has, and the composition may really crystallise or unmix.", "cell": "Number 2 of 6. One cell's values scatter about the glass's.", "atoms_in_the_cell": {"B": 33, "Ta": 23, "W": 46}, "structure": {"method": "A learned potential's quench, relaxed in r²SCAN by VASP.", "cubic_cell_side_angstrom": 11.122, "positions_angstrom": {"B": [[10.92, 10.5, 2.63], [9.41, 1.55, 8.28], [10.71, 9.96, 9.99], [7.93, 10.33, 0.78], [6.55, 7.5, 9.81], [3.71, 5.62, 9.95], [2.57, 9.13, 8.72], [2.37, 10.83, 2.3], [7.55, 3.98, 7.1], [1.98, 2.58, 8.44], [0.32, 1.18, 2.89], [5.32, 8.79, 3.11], [2.42, 9.87, 7.05], [8.4, 6.84, 3.52], [1.44, 6.68, 5.28], [2.19, 4.54, 1.4], [1.14, 10.99, 6.64], [10.25, 1.67, 0.38], [10.84, 5.77, 8.16], [8.13, 0.4, 4.1], [10.05, 9.09, 5.51], [1.86, 3.09, 5.0], [6.1, 4.4, 4.22], [4.97, 7.23, 2.34], [3.51, 10.06, 10.12], [4.7, 7.23, 5.79], [6.64, 3.29, 5.52], [2.14, 1.95, 10.95], [9.15, 7.1, 1.96], [5.79, 3.0, 9.7], [6.04, 10.28, 6.63], [2.65, 9.78, 3.62], [8.78, 8.46, 7.64]], "Ta": [[8.35, 6.29, 11.04], [5.87, 9.94, 10.49], [4.15, 1.43, 9.44], [4.13, 0.4, 3.57], [1.18, 9.14, 5.25], [7.16, 0.25, 8.27], [2.91, 7.58, 6.97], [6.45, 10.9, 2.49], [8.48, 1.84, 6.17], [0.27, 1.91, 6.85], [8.37, 6.15, 8.08], [4.27, 4.96, 2.65], [3.89, 9.13, 1.31], [6.23, 8.15, 7.49], [10.11, 10.46, 7.69], [1.61, 0.09, 8.98], [1.33, 5.06, 3.48], [1.33, 4.69, 6.83], [8.86, 9.27, 3.35], [0.77, 0.2, 0.68], [0.15, 6.32, 0.85], [4.44, 9.45, 5.27], [2.48, 2.43, 2.51]], "W": [[8.28, 8.96, 9.77], [1.67, 6.61, 9.22], [8.99, 3.42, 0.73], [3.2, 7.5, 3.78], [10.44, 7.73, 9.36], [10.81, 2.89, 4.21], [9.07, 0.43, 10.35], [3.07, 1.41, 6.82], [8.43, 7.42, 5.65], [10.34, 4.8, 9.95], [9.84, 3.99, 7.3], [1.13, 8.69, 2.26], [3.91, 0.68, 0.83], [4.1, 3.63, 0.11], [1.51, 8.81, 10.66], [1.85, 4.18, 10.21], [11.09, 2.29, 9.63], [5.47, 2.53, 2.57], [6.22, 7.18, 4.31], [5.81, 5.33, 6.42], [10.35, 0.1, 4.8], [8.02, 3.15, 9.17], [9.93, 9.02, 0.83], [0.33, 3.15, 1.32], [5.94, 5.27, 9.11], [8.34, 4.82, 5.12], [3.66, 4.18, 8.09], [5.8, 2.57, 7.5], [10.87, 7.31, 6.71], [4.32, 3.0, 5.09], [3.39, 5.37, 5.26], [10.69, 7.18, 3.88], [7.88, 2.61, 3.39], [9.28, 0.76, 2.08], [1.81, 0.75, 4.6], [7.14, 5.34, 2.45], [6.6, 1.33, 0.15], [6.55, 3.94, 0.43], [2.86, 6.56, 0.86], [7.99, 10.03, 5.86], [7.03, 8.22, 1.56], [6.14, 0.94, 5.25], [5.42, 6.41, 0.34], [9.74, 4.98, 2.77], [4.18, 7.88, 9.61], [4.41, 10.35, 7.99]]}}, "density": {"method": "The volume that VASP's r²SCAN gave after the learned potential's quench.", "known_error": "Against 31 measured amorphous metals it was 3% high on average, and its root-mean-square error in a change was 9%.", "g_per_cm3": 15.7}, "resistivity": {"method": "Calculated by the Kubo–Greenwood formula, in r²SCAN without spin, by our plane-wave PAW DFT code, at 500 eV on a shifted 3×3×3 mesh. The formula's delta function is broadened to a half-width of 0.1 eV at 1/e of its height. The conductivity is averaged over the axes. The structure is VASP's relaxed one, with no thermal motion, so the temperature enters only by the Fermi function. Spin–orbit coupling, localisation beyond the cell, and a real sample's impurities, voids and surfaces are left out.", "known_error": "It narrowly missed our bar on 93 measured amorphous metals with under 40% of Mn, Fe and Co. It was about 10% low on average, and the root-mean-square error of the logarithm was 26% (32% among films), against 53% for one constant. By a split made afterwards, the 71 that are based on transition metals give 21% against 28%, with 83% of clearly different pairs in the right order, where our bar is 85%. All ten that measure over 300 µΩ cm came out at 0.4 to 0.7 of that. Only one of the 93 held nitrogen, and none was a boride or phosphide of an early transition metal.", "at_300_k_microohm_cm": 161.0, "at_other_broadenings_microohm_cm": {"0.05 eV": 161.0, "0.2 eV": 168.0, "0.4 eV": 168.0}, "notes_on_the_results": {"cautions": ["Among the checked alloys that were calculated at 100 to 200 µΩ cm, one constant did as well as this method (22%), so a small difference from another such alloy may not be real."]}}, "density_of_states": {"method": "Our sums over the same levels, in r²SCAN without spin, by our plane-wave PAW DFT code, each broadened by exp(−x²/s²) with s = 0.15 eV, and counting both spins.", "known_error": "It wasn't checked against measurements. A measured Sommerfeld coefficient is larger than the bare one, by the electrons' coupling to vibrations and spins.", "at_the_fermi_level_per_ev_and_atom": 0.43}, "run_times": ["r²SCAN ground state and Kubo–Greenwood sums in our DFT code (102 atoms): 196 s on 16 vCPUs (AMD EPYC)."]}